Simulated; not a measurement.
{"formula": "Na2HfSi2O7", "space_group": "P-1", "property": "point defect", "of": {"defect": "Na vacancy", "site": ["Na", "2i", 0.2399, 0.3875, 0.1057]}, "method": {"name": "HSE06 supercell at one k-point, with the atoms held where r²SCAN left them after a search in PBEsol, and corrected for its size", "program": "VASP 6.6.1, with our DFT code for the band gap and the permittivities, and pydefect 0.10.1 for the correction", "known_error": "This sort of defect wasn't checked systematically, but donors' levels deeper than 0.1 eV were 0.3 eV from measured ones on average, and anion vacancies' 0.5 eV; it binds localised holes less deeply than our study in r²SCAN, by up to 2 eV in the widest gaps."}, "notes": ["Charges from +1 to −1 were calculated, in a supercell of 96 atoms whose images lie 10.6 Å apart. There, at one mean-value k-point, away from Γ, VASP relaxed eleven defect structures with PBEsol, and then, with r²SCAN, the best at each charge that the defect held. A relaxation stops, often at its first step in the second functional, once it is predicted to gain under 4 meV more in the first or 8 meV in the second, and that gain is counted. One that runs out of steps may have up to 50 meV left. The size correction (after Kumagai and Oba) uses a static permittivity of 8.0 to 12.0 by axis. Of two sites it is on the one that is lowest at a charge of −1, by 0.46 eV in PBEsol. Its other charges were started only there, and on another site its levels may differ.", "The remaining notes are on the crystal's structure and ground state.", "The gap in r²SCAN is typically 20 to 30% too narrow, by our tests."], "caution": "Some of these results are doubtful; see the notes after them.", "values": {"host_band_gap_eV": 6.48, "stable_charges": [0, -1], "further_charges_may_be_stable": true, "transition_levels": [{"charges": "0/-1", "above_valence_band_eV": null, "below_conduction_band_eV": null}]}, "structure": {"cell": {"a": 5.43, "b": 6.558, "c": 8.839, "alpha": 70.98, "beta": 87.72, "gamma": 86.04}, "sites": [["Na", "2i", 0.2399, 0.3875, 0.1057], ["Na", "2i", 0.2604, 0.1539, 0.5072], ["Hf", "2i", 0.2783, 0.7925, 0.2725], ["Si", "2i", 0.1867, 0.5606, 0.6643], ["Si", "2i", 0.2737, 0.8516, 0.8549], ["O", "2i", 0.0363, 0.0092, 0.7863], ["O", "2i", 0.0978, 0.5062, 0.326], ["O", "2i", 0.2196, 0.6139, 0.8348], ["O", "2i", 0.2167, 0.7804, 0.5138], ["O", "2i", 0.3218, 0.7849, 0.0438], ["O", "2i", 0.3879, 0.3713, 0.6627], ["O", "2i", 0.4738, 0.0701, 0.2463]], "relaxed_in": "r²SCAN", "starting_structure": "a calculated one from the Materials Cloud three-dimensional crystals database, as copied in the data set Massive Atomic Diversity"}, "ground_state": {"method": "r²SCAN", "program": "our DFT code", "energy_above_hull_meV_per_atom": 0, "magnetic_order": "none"}, "notes_on_the_results": {"notes": ["VASP then ran HSE06 on two of the defect's structures and on the perfect cell, with the atoms held. Those are the states that were stable in r²SCAN or might become so, and the hybrid hasn't tested any other charge. The valence-band top is the perfect cell's highest level, moved by r²SCAN's step from its k-point to the true top, and the gap of 6.5 eV is HSE06's by our DFT code. These values leave out spin–orbit coupling, which hardly changes the ground state's gap.", "As the Fermi level rises through the gap, the defect's charge goes from 0 to −1. (0/−1) isn't settled: at a charge of 0, the study in r²SCAN, with self-interaction taken out, traps its hole, and the hybrid binds it less than that study does, and by under 0.6 eV if at all, on a structure from that study. It isn't known whether the defect can turn positive.", "Counting from the valence-band top, the study from r²SCAN's energies, in the same gap, has (0/−1) at 1.39 eV. That study's energy at a charge of 0 isn't plain r²SCAN's, whose self-interaction tends to spread a carrier. The trapped hole's energy is taken from its orbital, as calculated in the same structure without that carrier.", "At a charge of −1, its 5 nearest O (at first 2.36 to 2.55 Å away) move about 0.1 Å outwards.", "With self-interaction taken out, the study in r²SCAN traps a hole 1.39 eV from the valence-band top, at a charge of 0. Methods can differ by half an eV or more on such a carrier, even on one structure.", "These further numbers aren't settled. A state at a charge of 0 isn't counted, since a carrier is bound less than in r²SCAN with its self-interaction taken out. If it is counted, then by HSE06's own states, at 0 and −1, (0/−1) lies 0.49 eV above the valence-band top.", "No starting structure put a second hole into the first one's distortion, so a state with two may lie lower than any here, which would deepen its level or add one.", "HSE06 often makes so wide a gap too narrow, by a few tenths of an eV or, in the widest, by over 2 eV, so levels may lie further from one edge or both than is given, and one just inside the true gap may be missed."]}, "run_times": {"this_property": ["Our DFT code, r²SCAN single point (24 atoms, 45 k-points): 7 s on 16 vCPUs (AMD EPYC).", "Our DFT code, HSE06 single point (24 atoms, 18 k-points): 53 s on 16 vCPUs (AMD EPYC).", "Our DFT code, r²SCAN single point with band energies (24 atoms, 72 k-points, bands at 4 k-points): 9 s on 16 vCPUs (AMD EPYC).", "Our DFT code, r²SCAN DFPT Γ-point phonons, permittivity and Born charges with their ground state (24 atoms, 45 k-points, further k-points of its own for the field's response): 70 s on 16 vCPUs (AMD EPYC).", "pydefect, finite-size charge corrections, 20 runs: 2 to 4 s each on 4 vCPUs, summing to 53 s.", "Its runs, timed or not, include those on the perfect crystal, and the semilocal search for the defect's structures."]}}